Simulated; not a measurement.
{"formula": "Ca3Cu2O4F2", "space_group": "I4/mmm", "property": "dielectric response", "method": {"name": "r²SCAN finite displacements for the vibrations and the Born charges, by forces and Berry phases, and HSE06 perturbation theory for the electronic permittivity, at 0 K, in its magnetic order and averaged over that order's domains", "program": "dft", "known_error": "In our tests of this method on magnetic insulators in which HSE06 gave a value, most of them with a U, the electronic permittivity was typically 5% from the measured one (12 crystals, whose mean errors reached 10%), and the static one typically 7% (15, many measured at room temperature, whose mean errors reached 21%)."}, "notes": ["Perturbation theory here doesn't take r²SCAN with spin, so the electronic permittivity is HSE06's, on the same structure.", "The indices and the reflectance, at normal incidence, hold well below the gap and above the vibrations, and the polarisability is by Clausius and Mossotti's relation. A single permittivity is a mean over directions, and the single index and the reflectance follow from the mean electronic permittivity. The principal indices are listed lowest first, and the birefringence is their spread.", "Tensors have x along a and y in the plane of a and b, and a Born tensor is that of the atom at its site's listed position, with a row for each direction of the field. An element's sites are numbered in the structure's order.", "The listed frequencies are harmonic, at Γ and transverse, with each degenerate set given once, and a negative one is imaginary. Stability away from Γ wasn't calculated.", "The remaining notes are on the crystal's structure and ground state.", "r²SCAN can choose the wrong magnetic order, or give one to a crystal that really has none."], "caution": "Some of these results are doubtful; see the notes after them.", "structure": {"cell": {"a": 3.808, "c": 18.622}, "sites": [["Ca", "2a", 0, 0, 0], ["Ca", "4e", 0, 0, 0.1671], ["Cu", "4e", 0, 0, 0.4179], ["O", "8g", 0, 0.5, 0.086], ["F", "4e", 0, 0, 0.2876]], "relaxed_in": "r²SCAN", "starting_structure": "a calculated one from the Open Quantum Materials Database"}, "values": {"static_permittivity": null, "electronic_permittivity": 3.78, "ionic_permittivity": null, "refractive_index": 1.94, "principal_refractive_indices": [1.738, 2.039, 2.039], "birefringence": 0.301, "reflectance_below_the_gap": 0.103, "electronic_polarisability_Å3_per_formula_unit": 15.5, "static_permittivity_tensor": null, "electronic_permittivity_tensor": [[4.16, 0, 0], [0, 4.16, 0], [0, 0, 3.02]], "born_charges_e": [{"site": "Ca1", "mean": 2.24, "tensor": [[2.37, 0, 0], [0, 2.37, 0], [0, 0, 2.0]]}, {"site": "Ca2", "mean": 2.48, "tensor": [[2.26, 0, 0], [0, 2.26, 0], [0, 0, 2.92]]}, {"site": "Cu", "mean": 1.81, "tensor": [[2.36, 0, 0], [0, 2.36, 0], [0, 0, 0.7]]}, {"site": "O", "mean": -1.99, "tensor": [[-2.95, 0, 0], [0, -1.77, 0], [0, 0, -1.27]]}, {"site": "F", "mean": -1.42, "tensor": [[-1.09, 0, 0], [0, -1.09, 0], [0, 0, -2.08]]}], "infrared_active_frequencies_cm-1": [-95, 149, 178, 213, 266, 318, 357, 429, 647], "permittivity_that_each_adds": null, "other_optical_frequencies_cm-1": [33, 131, 132, 200, 201, 273, 278, 337, 365, 445, 645], "highest_polar_longitudinal_frequency_cm-1": 732}, "ground_state": {"method": "r²SCAN", "program": "dft", "energy_above_hull_meV_per_atom": 68, "magnetic_order": "antiferromagnetic"}, "notes_on_the_results": {"notes": ["The static permittivity is too unsure to count as a result. A vibration at Γ is imaginary, at 95i cm⁻¹, so in r²SCAN the crystal would distort, unless zero-point motion or heat holds it. The ions' response holds only at a minimum. Moving the atoms along the vibration at 95i cm⁻¹ would lower the space group to Imm2 or Fmm2, or further, depending on how its components are combined. From the electrons and the real vibrations alone, the static permittivity would be 9.06 in the plane of a and b and 8.97 along c, with a mean of 9.03. That leaves out a polar vibration that came out imaginary or at zero, so a real crystal's value may be far higher for a field along that vibration's dipole.", "The lowest optical vibration's kinetic energy is 82% F and 16% Ca, and the highest one's 87% O and 13% Cu.", "By site, the lowest vibration's kinetic energy is 82% F and 16% Ca2.", "Where the gap without exact exchange is narrow or closed, as it is here, HSE06's electronic permittivity can be far off.", "Whether it has a gap depends on its magnetic state, since it is a metal in at least one other that was tried.", "The structure's symmetry forbids piezoelectricity.", "For comparison, the crystal was relaxed again and calculated wholly in PBEsol, with a U of 7 eV on Cu. Its volume there is 0.3% smaller. Its gap on the k-mesh is then 0.81 eV. That gives a mean electronic permittivity of 5.65 and no firm static one, with the lowest vibration at 102i cm⁻¹. That relaxation, and any run in PBEsol with phonons or Berry phases, count in this record's times, but not in its values.", "The remaining notes are on the crystal's structure and ground state.", "Without a U, the gap in r²SCAN of a compound with moments on an open d shell can be several times too narrow."]}, "run_times": {"this_property": ["r²SCAN finite-difference Γ-point phonons with their ground state (22 atoms, 120 k-points, spin-polarised): 6.7 min on 16 vCPUs (Intel Xeon).", "r²SCAN single point with Berry-phase polarisation, 15 runs (22 atoms, 7×7×7 k-mesh, spin-polarised): 21 s to 4.6 min each on 16 vCPUs, summing to 27 min.", "HSE06 single point (22 atoms, 32 k-points, spin-polarised): 22 s on 16 vCPUs (AMD EPYC).", "HSE06 DFPT permittivity and Born charges with their ground state (22 atoms, 32 k-points, further k-points of its own for the field's response, spin-polarised): 7.0 min on 32 vCPUs (Intel Xeon).", "PBEsol+U single point, 4 runs (22 atoms, spin-polarised): from 10 s (24 k-points, light settings) to 27 s (36 k-points) on 4 vCPUs (Intel Xeon), summing to 81 s.", "PBEsol+U search for the lowest filling of the orbitals, 2 runs (22 atoms, 15 k-points, spin-polarised, light settings): 18 to 28 s each on 4 vCPUs (Intel Xeon).", "PBEsol+U relaxation, 2 runs (22 atoms, spin-polarised): 13 s (144 k-points, 2 steps) and 18 s (36 k-points, 7 steps) on 16 vCPUs (Intel Xeon).", "PBEsol+U single point with band energies, 2 runs (22 atoms, 144 k-points, spin-polarised): 18 s (bands at 46 k-points) and 37 s (bands at 99 k-points) on 16 vCPUs (Intel Xeon).", "PBEsol+U DFPT Γ-point phonons, permittivity and Born charges with their ground state (22 atoms, 75 k-points, 6×6×6 k-mesh for the density and further k-points of its own for the field's response, spin-polarised): 3.8 min on 16 vCPUs (Intel Xeon).", "Together these used 14 vCPU-hours."]}}